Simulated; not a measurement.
{"formula": "C", "space_group": "Fd-3m", "property": "relaxed structure and ground state", "method": {"name": "r²SCAN+D3", "program": "dft", "in_general": "The crystal is relaxed with density functional theory in a plane-wave PAW code, using r²SCAN+D3, with spin. That is r²SCAN, a meta-GGA functional, with the D3(BJ) correction for dispersion forces. DFT starts from a learned potential's guess (PET-MAD or PET-OMat) where that lies near the starting structure, and from the starting structure too where the guess goes far. A few collinear magnetic orders are tried wherever a moment survives, and the relaxation keeps the starting symmetry unless such an order lowers it. All this is at 0 K, for perfectly ordered crystals, without zero-point energy, spin–orbit coupling or a Hubbard U. D3 adds an attraction between pairs of atoms, whose strength goes by their elements and their numbers of neighbours. It is used with Becke–Johnson damping and without its three-body term. D4 has one, but its pair terms differ too, since they depend on charges and have other fitted numbers. In the binding between layers, chains or molecules, that difference outweighed the triples in about half of 38 crystals that we compared. For some elements the pairs' strength can change abruptly with the number of neighbours, which put steps of up to 75 meV per atom in the energies of their measured crystals as we scaled the cells. Such steps turned up with Cr, Mn, Fe, Co, Ni, Ge, Mo, Tc, Ru, Pd, In, Sn, W, Re, Tl and Pb, though seldom with some of them."}, "values": {"volume_Å3_per_atom": 5.61, "density_g_per_cm3": 3.56, "formation_energy_eV_per_atom": 0.096, "band_gap_eV": 4.37, "least_direct_gap_eV": 5.91, "magnetic_order": "none"}, "structure": {"origin_choice": 2, "cell": {"a": 3.553}, "sites": [["C", "8a", 0.125, 0.125, 0.125]], "relaxed_in": "r²SCAN+D3", "starting_structure": "a measured one from the Crystallography Open Database", "before_relaxation": {"space_group": "Fd-3m", "origin_choice": 2, "cell": {"a": 3.567}, "sites": [["C", "8a", 0.125, 0.125, 0.125]]}}, "measured": ["Measured at 293 K: a = 3.567 Å (Houben et al., Journal of Applied Crystallography, 2023; COD 2300702). The relaxed volume is 1.2% smaller."], "notes_on_the_results": {"notes": ["Relaxed C: space group Fd-3m, 2 atoms in the primitive cell, 5.61 Å³ per atom, 3.56 g/cm³", "Neighbours: C has 4 C at 1.54 Å.", "Formation energy: 0.096 eV per atom, from graphite (space group P6_3/mmc).", "Magnetism: no moments survive from a start with parallel spins.", "Band gap (r²SCAN+D3): 4.37 eV, indirect, from Γ to a point near k = (0.72, 0, 0). The least direct gap is 5.91 eV, at Γ. Here k is in the reciprocal axes of the conventional cell."]}, "run_times": {"this_calculation": ["r²SCAN+D3 single point, 2 runs (2 atoms): 1 s (9×9×9 k-mesh, spin-polarised) and 1 s (15×15×15 k-mesh) on 4 vCPUs (Intel Xeon).", "r²SCAN+D3 relaxation (2 atoms, 9×9×9 k-mesh, 4 steps): 1 s on 4 vCPUs (Intel Xeon).", "r²SCAN+D3 single point with band energies, 2 runs (2 atoms, 9×9×9 k-mesh): 1 s (bands at 146 k-points) and 1 s (bands at 8 k-points) on 4 vCPUs (Intel Xeon).", "s-dftd3, D3 dispersion energies at several volumes (2 atoms): 2 s on 4 vCPUs (AMD EPYC).", "Together these used 28 vCPU-seconds."]}}